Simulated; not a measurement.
{"formula": "NiCu3", "space_group": "Pm-3m", "property": "lattice thermal conductivity", "of": {"temperature_K": 600}, "method": {"name": "the phonons' Boltzmann equation with three-phonon, four-phonon and isotope scattering but none by electrons, and wave-like tunnelling between branches, on forces from r²SCAN", "program": "The DFT code, phono3py 4.13 and FourPhonon 1.3, with our own scripts for the force constants", "known_error": "In our test on six metals, against the lattice's part in published calculations that have the electrons' scattering, three came within 15% and three were about 2 to 4 times too high, and four carbides and nitrides that we checked for their high values were 4 to 9 times too high."}, "notes": ["The conductivity is the ordered model's. Scattering by disorder is left out, so the disordered alloy's may be several times lower, above all where it mixes unlike masses.", "The conductivity is a mean over directions, for the perfect lattice as it is at 0 K, whether or not that survives to this temperature.", "The force constants were fitted to the forces in 72 randomly displaced supercells, without the long-range forces of Born charges, which need a gap.", "In r²SCAN the crystal has no gap, or one of under 0.1 eV. Heat that electrons carry, which is most of a good metal's, is left out, and so is their scattering of phonons. In our test, InAs, InSb and black phosphorus, whose calculated gaps are under 0.1 eV, came within 13% of their measured conductivities. Cu, TiC and θ-TaN came within 15% of the lattice's part in published calculations that have that scattering, but W was 4 times as high. Al was about 2 to 3.5 times as high as published even without it. TiN, HfN, TaC and NbC, which were checked for their high values, were 4 to 9 times as high as published lattice parts.", "The strongest bonds set the cubic forces' share, which says little of a loosely held atom.", "The carriers' medians are weighted by the heat that each mode carries, and that of the free path needn't be the product of the other two. These medians follow whichever modes still carry the heat, so more scattering can raise them.", "Branches are counted from the lowest at each wavevector.", "The phonons' mesh has 3,375 wavevectors, and a listed mode's share of the heat is that of all its equivalent wavevectors together. The modes nearest Γ also stand for the longer waves that the mesh misses, so their shares, and those of the lowest frequencies, depend on the mesh. The four-phonon rates are sampled at random, so the lifetime and share of a mode that is scattered mostly that way can be far off.", "Tunnelling between branches is in the conductivity, and is left out of the shares of the heat and of the medians. Tunnelling isn't calculated again for any figure in grains, with one isotope or without four-phonon scattering.", "The grains' walls are taken to scatter every phonon.", "The heat capacity and the diffusivity too are the vibrations' alone.", "The supercells' electrons are smeared by 0.2 eV, which weakens any anomaly that comes from the Fermi surface.", "Wavevectors q are in the reciprocal axes of the conventional cell."], "structure": {"cell": {"a": 3.544}, "sites": [["Ni", "1a", 0, 0, 0], ["Cu", "3c", 0, 0.5, 0.5]], "relaxed_in": "r²SCAN", "starting_structure": "an ordered model of a disordered alloy, made by putting other elements into a structure from the Materials Project or the Crystallography Open Database and relaxing it with the learned potential PET-OMat"}, "values": {"conductivity_W_per_m_K": 7.9, "isotopically_pure_conductivity_W_per_m_K": 8.0, "conductivity_in_100_nm_grains_W_per_m_K": 7.2, "lattice_thermal_diffusivity_mm2_per_s": 2.2, "isochoric_heat_capacity_MJ_per_m3_K": 3.66, "heat_carriers": {"median_free_path_nm": 4.3, "median_speed_km_per_s": 2.6, "median_lifetime_ps": 1.5, "percent_of_heat_capacity_that_carries_half_the_heat": 12}, "frequency_below_which_heat_is_carried_cm-1": {"50%": 141, "90%": 206}, "percent_of_heat_by_frequency_cm-1": {"0 to 25": 2, "25 to 50": 10, "50 to 75": 8, "75 to 100": 8, "100 to 125": 12, "125 to 150": 17, "150 to 175": 19, "175 to 200": 12, "200 to 225": 8, "225 to 250": 4, "over 250": 1}, "percent_of_heat_by_branch": {"1": 17, "2": 15, "3": 25, "4": 7, "5": 6, "6": 7, "7 to 12": 24}, "modes_that_carry_the_most_heat": [{"branch": 3, "at": "q = (1/15, 0, 0)", "equivalent_wavevectors": 6, "frequency_cm-1": 30, "speed_km_per_s": 4.8, "lifetime_ps": 38, "percent_of_heat": 3.6}, {"branch": 3, "at": "q = (1/15, 1/15, 0)", "equivalent_wavevectors": 12, "frequency_cm-1": 49, "speed_km_per_s": 5.4, "lifetime_ps": 8.8, "percent_of_heat": 1.8}, {"branch": 3, "at": "q = (2/15, 1/15, 0)", "equivalent_wavevectors": 24, "frequency_cm-1": 74, "speed_km_per_s": 5.2, "lifetime_ps": 3.7, "percent_of_heat": 1.1}, {"branch": 3, "at": "q = (2/15, 0, 0)", "equivalent_wavevectors": 6, "frequency_cm-1": 60, "speed_km_per_s": 4.7, "lifetime_ps": 15, "percent_of_heat": 1.0}, {"branch": 3, "at": "q = (1/5, 2/15, 1/15)", "equivalent_wavevectors": 48, "frequency_cm-1": 125, "speed_km_per_s": 4.9, "lifetime_ps": 1.8, "percent_of_heat": 0.9}, {"branch": 1, "at": "q = (2/15, 1/15, 0)", "equivalent_wavevectors": 24, "frequency_cm-1": 32, "speed_km_per_s": 3.5, "lifetime_ps": 6.7, "percent_of_heat": 0.9}, {"branch": 2, "at": "q = (1/15, 0, 0)", "equivalent_wavevectors": 6, "frequency_cm-1": 20, "speed_km_per_s": 3.2, "lifetime_ps": 21, "percent_of_heat": 0.9}, {"branch": 1, "at": "q = (1/15, 0, 0)", "equivalent_wavevectors": 6, "frequency_cm-1": 20, "speed_km_per_s": 3.2, "lifetime_ps": 21, "percent_of_heat": 0.9}], "heat_capacity_weighted_anharmonic_linewidth_percent_of_frequency": 2.9, "cubic_forces_at_classical_thermal_displacements_percent_of_harmonic": 25, "four_phonon_percent_of_heat_carrying_phonons_scattering": 23, "tunnelling_percent_of_conductivity": 5}, "ground_state": {"method": "r²SCAN", "program": "dft", "energy_above_hull_meV_per_atom": 32, "magnetic_order": "none"}, "notes_on_the_results": {"notes": ["The conductivity would be 46% higher without four-phonon scattering, and 12% lower in the relaxation-time approximation. The rise without four-phonon scattering is more than those collisions' share suggests, partly since it rests on modes with little other scattering, which are sampled coarsely.", "Our own correction for the longest sound waves, which phono3py's mesh samples poorly, gives 4% of the conductivity.", "A separate calculation of its harmonic spectrum, by frozen waves, found no imaginary mode at its own wavevectors.", "The remaining notes are on the crystal's structure and ground state.", "Another structure of this formula, one built by analogy with a form of PdCu₃, in space group P4/mmm, lies 6 meV per atom below the crystal."]}, "run_times": {"this_property": ["Drawing of randomly displaced supercells: 1 s on 4 vCPUs (Intel Xeon).", "r²SCAN single point, 62 runs: from 13 s (20 atoms, 75 k-points) to 1.9 min (32 atoms, 150 k-points) on 16 vCPUs, summing to 28 min.", "r²SCAN single point, 14 runs: from 25 s (16 atoms, 4×4×4 k-mesh) to 56 s (20 atoms, 60 k-points) on 4 vCPUs, summing to 8.5 min.", "phono3py and FourPhonon, phonon Boltzmann transport with three-phonon scattering and randomly sampled four-phonon processes, after a fit of force constants to given forces (4 atoms, 3,375 three-phonon q-points): 73 s on 16 vCPUs (Intel Xeon).", "Together these used 8.4 vCPU-hours."]}}